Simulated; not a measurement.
{"formula": "Sc6InS3", "space_group": "P2_1/m", "property": "relaxed structure and formation energy", "method": {"name": "r²SCAN", "program": "dft", "known_error": "On compounds other than oxides and halides in our tests, it missed measured formation enthalpies by 0.06 eV per atom and volumes by 1.6% on average. Its competing phases and elements may have used one too. Put on one zero, their energies agreed within 0.13 meV per atom in nine of ten, but about one magnetic run in fifty ended in another state."}, "notes": ["A learned potential took the relaxation's first steps, and DFT finished it. No distortion of lower symmetry was looked for, except any that an order of spins or orbitals brings, so the crystal may be unstable against one.", "The hull is built from a list of measured and predicted phases of these elements, in the same method. Most of those were relaxed by a learned potential and then loosely by DFT, which in a few left the potential's cell as it was.", "In our tests the cohesive energies of 22 transition metals missed by 0.4 eV per atom on average, and a compound carries its elements' errors in proportion.", "The states at the Fermi level are averaged over about 0.1 eV.", "A label such as Sc1 counts that element's sites, in the structure's order.", "The formation energy is relative to hcp Sc (ferromagnetic in r²SCAN, unlike the real metal; the moments lower that metal by about 40 meV per Sc atom), tetragonal In and orthorhombic S₈.", "Our list of phases has no other structure of this formula, so none was compared."], "caution": "Some of these results are doubtful; see the notes after them.", "structure": {"cell": {"a": 10.609, "b": 3.551, "c": 11.287, "beta": 103.66}, "sites": [["Sc", "2e", 0.0284, 0.25, 0.1386], ["Sc", "2e", 0.1997, 0.25, 0.7455], ["Sc", "2e", 0.3153, 0.25, 0.2751], ["Sc", "2e", 0.4169, 0.25, 0.594], ["Sc", "2e", 0.6845, 0.25, 0.9668], ["Sc", "2e", 0.8733, 0.25, 0.5413], ["In", "2e", 0.551, 0.25, 0.1765], ["S", "2e", 0.1378, 0.25, 0.9531], ["S", "2e", 0.6458, 0.25, 0.5657], ["S", "2e", 0.9673, 0.25, 0.3497]], "relaxed_in": "r²SCAN", "before_relaxation": {"source": "a calculated one from the Alexandria database", "space_group": "P2_1/m", "cell": {"a": 10.591, "b": 3.546, "c": 11.349, "beta": 103.51}, "sites": [["Sc", "2e", 0.0289, 0.25, 0.1366], ["Sc", "2e", 0.1968, 0.25, 0.7461], ["Sc", "2e", 0.3156, 0.25, 0.2767], ["Sc", "2e", 0.4175, 0.25, 0.5953], ["Sc", "2e", 0.6876, 0.25, 0.9655], ["Sc", "2e", 0.8728, 0.25, 0.5355], ["In", "2e", 0.55, 0.25, 0.1734], ["S", "2e", 0.1376, 0.25, 0.9528], ["S", "2e", 0.6463, 0.25, 0.5642], ["S", "2e", 0.9724, 0.25, 0.3484]]}}, "values": {"formation_energy_eV_per_atom": -1.333, "energy_above_hull_meV_per_atom": 94, "cohesive_energy_eV_per_atom": 4.88, "band_gap_eV": 0.0, "states_at_fermi_level_per_eV_per_atom": 0.57, "unenhanced_sommerfeld_coefficient_mJ_per_K2_per_mol_of_atoms": 1.33, "density_g_per_cm3": 3.86, "volume_Å3_per_atom": 20.66, "magnetic_order": "antiferromagnetic", "kind_of_order_is_decided_in_this_method": false, "net_moment_μB_per_formula_unit": 0.0, "dimensions_of_bonding": 3, "is_polar": false, "nearest_neighbours_Å": {"Sc–S": 2.49, "Sc–In": 2.97}, "neighbours": {"Sc1": "4 S (2 at 2.54, 1 at 2.61 and 1 at 2.62 Å) and 7 Sc (1 at 3.07 and 6 at 3.49 to 3.55 Å)", "Sc2": "3 S (2 at 2.56 and 1 at 2.58 Å), 2 In at 3.13 Å and 10 Sc at 3.18 to 3.68 Å", "Sc3": "2 S at 2.49 Å (91° apart), 1 In at 2.97 Å and 10 Sc at 3.07 to 3.66 Å", "Sc4": "3 S (2 at 2.51 and 1 at 2.52 Å), 2 In at 3.09 Å and 10 Sc at 3.18 to 3.57 Å", "Sc5": "2 S at 2.59 Å (86° apart), 3 In (1 at 3.03 and 2 at 3.18 Å) and 7 Sc at 3.26 to 3.71 Å", "Sc6": "4 S (1 at 2.49, 2 at 2.56 and 1 at 2.59 Å) and 11 Sc at 3.53 to 3.68 Å", "In": "8 Sc at 2.97 to 3.18 Å and 2 In at 3.55 Å", "S1 and S3": "6 Sc at 2.54 to 2.62 Å [SSc₆ octahedron, angles 85 to 99°]", "S2": "6 Sc (3 at 2.49, 2 at 2.51 and 1 at 2.52 Å) [SSc₆ octahedron, angles 85 to 95°]"}, "lowest_mixture_of_other_formulas": [{"formula": "ScS", "space_group": "P6_3/mmc", "share_of_atoms": 0.6, "formation_energy_eV_per_atom": -2.123, "structure_is_by_analogy": true}, {"formula": "Sc3In", "space_group": "P6_3/mmc", "share_of_atoms": 0.4, "formation_energy_eV_per_atom": -0.382, "structure_is_from": "the Materials Project"}], "energy_above_that_mixture_meV_per_atom": 94}, "notes_on_the_results": {"notes": ["Through its 2 to 4 S, each Sc shares edges with 1 to 5 Sc, and corners with 8 to 14 Sc (Sc–S–Sc 85 to 179°). That count leaves out In.", "The magnetic order is undecided, since the lowest states are too close to rank with confidence. DFT often gives a metal weak moments that the real one lacks, so this one's may not be real."]}, "run_times": {"relaxation_and_ground_state": ["The learned potential PET-MAD, first guess at the structure, which DFT may not use (20 atoms): 17 s on 4 vCPUs (AMD EPYC).", "r²SCAN single point (20 atoms, 24 k-points, spin-polarised): 40 s on 4 vCPUs (AMD EPYC).", "r²SCAN single point, 19 runs: from 9 s (20 atoms, 90 k-points, light settings) to 6.0 min (80 atoms, 24 k-points, spin-polarised, light settings) on 16 vCPUs (AMD EPYC), summing to 25 min.", "r²SCAN relaxation, 2 runs (spin-polarised): 80 s (40 atoms, 48 k-points, 6 steps) and 2.3 min (20 atoms, 96 k-points, 9 steps) on 16 vCPUs (AMD EPYC).", "r²SCAN single point with band energies (40 atoms, 112 k-points, bands at 104 k-points, spin-polarised): 3.3 min on 16 vCPUs (AMD EPYC).", "Together these used 8.7 vCPU-hours."]}}